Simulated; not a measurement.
{"material": "amorphous SiO₂/largely crystalline HfO₂ with an oxide layer of 50% Li and 50% U", "family": "dipole layers between amorphous silica and largely crystalline hafnia", "design": {"dopant": "Li", "codopant": "U", "share": 50}, "added_cations_1e14_per_cm2": {"Li": 3.63, "U": 3.63}, "method": "Learned potentials made this structure. NEP89 quenched the two films, and PET-MAD relaxed them, and then, with every mass set to 25 u, melted the middle of the stack at 5000 K, held it at 3200 K for 4.5 ps, cooled it to 1400 K in 9 ps and then to 100 K, and relaxed it. r²SCAN at 500 eV (PAW, Γ point, dipole correction) then relaxed it for up to 12 steps, towards 0.12 eV/Å. Atoms tagged 0 stayed where the potentials put them, and those tagged 2 moved as one body. The undoped stacks' and crystalline oxides' values were calculated beforehand in the DFT code, with the same PAW files. A threshold shift is the vacuum step of a blank, which is the same stack with a layer of HfO₂, less this stack's.", "check_against_measurements": "This method missed its check: for six elements, differences between mean shifts were 0.32 V off, where 0.25 was allowed and predicting no change gives 0.44. That supports a large change's direction, and not its size. The other quantities are unchecked. No measured shift was compared for Li. No measured shift was compared for U.", "limits": "There is no silicon channel, gate metal or fixed charge, and the layer was put at the interface by hand. The potentials have no explicit long-range electrostatics. PET-MAD's energies favour large dipoles more than r²SCAN's do, so it probably exaggerates differences between layers. The slab's free faces can set its gap. The melt's height is fixed by an assumed volume for each oxide, which the added thickness mostly repeats.", "note": "This is one small glass. Its step scatters from glass to glass by 0.6 to 1.2 V, depending on the layer, so only the mean of many is a prediction. A state's shares are as the DFT code divides it among the atoms, and another division would give other shares.", "zero_of_the_shifts": "The blank only adds HfO₂ to HfO₂, which should shift nothing, yet its vacuum step lies 0.26 ± 0.05 V from that of the stack with no layer, for an unknown cause. So the zero of these shifts is unsure by about that much, and those from the blank were mostly more negative than the measured ones.", "threshold_shift_of_all_cells_V": {"mean": -0.603, "standard_error": 0.077, "cells": 122, "mean_from_the_stack_with_no_layer": -0.338}, "r2SCAN": {"vacuum_step_hafnia_less_silica_eV": -1.266, "slab_gap_eV": 0.982, "highest_filled_state_shares": {"O": 0.93, "Si": 0.05, "Hf": 0.0, "U": 0.0, "Li": 0.02}, "lowest_empty_state_shares": {"O": 0.11, "Si": 0.0, "Hf": 0.0, "U": 0.89, "Li": 0.0}, "threshold_shift_V": -0.254, "largest_force_left_eV_per_angstrom": 0.06, "dopants": {"Li": {"effective_coordination_number": 3.09, "oxygen_bond_angstrom": 1.976, "share_of_its_oxygens_on_Si": 0.17, "share_of_its_oxygens_on_Hf": 0.67}, "U": {"effective_coordination_number": 4.37, "oxygen_bond_angstrom": 2.011, "share_of_its_oxygens_on_Si": 0.33, "share_of_its_oxygens_on_Hf": 0.33}}, "Si_O_Si_bridges": 44, "oxygens_on_one_Si": 8, "O_O_bonds": 0}, "structure_from_the_learned_potentials": {"cell_angstrom": [10.5, 10.5, 29.0], "elements": "O Si O Si O O O Si O O Si Si O O Si Si O Si O Si O O O O O O Si O O Si Si O Si O O O O O O O O O Si O Si Si Si Si O O O O O O O O Si Si O O O O Si Si O O Si O O O O Si O O Hf O Hf O O O O O O O Hf Hf O Hf O O O O O O O O O O O Hf O Hf O O O Hf Hf O Hf O Hf O O O O Hf O O O O O Hf Hf Hf O Hf O Hf O O O O O Hf Hf O Hf Hf Hf O Hf O Hf O O O O U O Li U O O O O U O U O O O Li O Li Li O", "tags": "1001101011100111000101100011100111001000000110010111100010001011001111101211211111111112221221112222222121112221222121212221111122212112222111221111111111111111111111", "positions_angstrom": [[7.339, 2.133, 11.795], [8.084, 5.656, 6.562], [2.458, 1.23, 7.758], [0.462, 3.744, 10.625], [4.101, 6.216, 9.911], [4.621, 7.228, 5.467], [1.9, 3.351, 9.852], [8.967, 0.831, 7.146], [3.916, 7.694, 12.141], [5.779, 8.349, 10.476], [1.842, 4.657, 12.973], [7.81, 8.662, 6.764], [7.625, 8.585, 8.397], [8.726, 8.24, 12.281], [3.218, 6.555, 11.228], [6.66, 9.258, 9.509], [8.011, 5.58, 8.19], [2.859, 3.557, 5.729], [8.404, 7.239, 6.235], [8.007, 6.794, 12.117], [5.014, 1.647, 7.205], [8.664, 0.226, 12.943], [9.631, 4.231, 9.854], [6.356, 9.006, 6.132], [0.539, 3.223, 7.927], [4.599, 8.04, 7.93], [5.84, 2.566, 11.245], [8.258, 6.401, 10.576], [6.435, 7.042, 12.552], [5.016, 5.669, 5.881], [3.93, 6.607, 8.357], [7.659, 10.031, 10.538], [1.237, 7.387, 9.185], [1.512, 7.952, 16.307], [9.648, 1.973, 6.198], [4.716, 5.544, 7.459], [0.025, 2.397, 11.498], [10.43, 6.488, 8.914], [6.643, 5.344, 5.797], [5.637, 10.237, 8.72], [2.336, 6.854, 8.114], [2.965, 3.714, 7.34], [6.07, 1.26, 8.352], [8.662, 2.597, 14.077], [5.419, 8.23, 12.047], [10.417, 3.417, 6.408], [4.815, 8.59, 6.401], [8.752, 9.731, 11.688], [9.85, 0.458, 8.441], [10.194, 10.04, 11.009], [10.048, 4.266, 15.378], [5.565, 4.057, 11.547], [1.8, 7.129, 10.688], [3.967, 4.629, 5.134], [7.546, 1.38, 7.704], [0.984, 8.976, 9.006], [5.093, 0.592, 13.385], [3.644, 0.997, 6.616], [3.87, 9.921, 6.186], [9.304, 4.615, 6.177], [3.181, 5.307, 12.265], [1.226, 3.705, 5.425], [9.083, 5.689, 9.395], [7.784, 1.564, 13.222], [8.76, 9.914, 6.358], [3.258, 1.998, 5.369], [0.391, 10.359, 9.535], [5.521, 9.579, 12.909], [5.863, 2.18, 9.646], [6.456, 1.181, 14.101], [1.558, 0.8, 10.104], [2.073, 2.758, 8.293], [4.946, 2.437, 20.156], [3.265, 9.083, 22.044], [8.413, 3.743, 18.659], [8.571, 7.789, 20.2], [1.513, 7.969, 22.33], [1.467, 7.761, 20.117], [9.214, 6.687, 15.56], [1.483, 5.244, 19.938], [10.252, 7.628, 18.135], [10.2, 4.938, 18.128], [4.831, 10.388, 19.764], [3.714, 4.861, 18.779], [3.194, 0.999, 19.727], [3.213, 6.539, 19.742], [2.341, 10.202, 12.594], [10.264, 0.056, 23.432], [8.512, 4.153, 23.858], [5.011, 4.153, 23.866], [1.529, 2.461, 16.159], [8.515, 1.347, 23.807], [1.516, 9.407, 23.856], [8.579, 0.885, 16.112], [4.802, 1.486, 12.048], [1.999, 5.311, 16.921], [10.263, 9.083, 22.043], [8.512, 9.405, 23.858], [5.013, 6.596, 23.809], [3.265, 5.303, 23.434], [10.26, 1.306, 21.848], [3.265, 0.052, 23.435], [1.51, 6.597, 23.801], [8.668, 2.481, 20.229], [1.509, 1.349, 23.805], [10.257, 1.056, 19.697], [10.256, 6.359, 19.729], [7.959, 3.71, 16.627], [6.764, 0.054, 23.435], [3.266, 3.833, 22.044], [8.512, 2.718, 22.332], [10.248, 10.218, 17.978], [6.759, 3.834, 22.045], [3.265, 1.306, 21.852], [5.014, 9.404, 23.862], [1.554, 3.856, 18.53], [6.758, 6.557, 21.853], [3.089, 2.427, 18.236], [6.761, 9.085, 22.042], [1.432, 2.495, 20.164], [10.263, 6.555, 21.848], [8.512, 7.969, 22.332], [6.762, 5.302, 23.436], [1.492, 8.944, 18.228], [2.834, 10.455, 17.536], [8.517, 9.008, 18.47], [5.071, 7.367, 20.175], [3.294, 1.394, 16.261], [1.516, 4.155, 23.858], [3.264, 6.556, 21.851], [5.017, 1.347, 23.811], [6.878, 2.26, 18.402], [8.515, 6.594, 23.802], [5.064, 3.378, 18.362], [6.894, 6.486, 19.686], [10.264, 3.831, 22.043], [5.013, 7.966, 22.334], [1.515, 2.717, 22.331], [10.264, 5.303, 23.432], [3.275, 7.838, 18.246], [6.667, 0.808, 19.732], [4.971, 2.364, 16.6], [5.012, 2.716, 22.335], [6.762, 1.308, 21.851], [0.507, 0.895, 14.342], [10.204, 2.443, 18.124], [8.556, 10.414, 19.986], [8.126, 4.648, 14.864], [6.867, 10.091, 18.109], [3.169, 6.997, 16.605], [1.359, 1.143, 12.254], [6.491, 4.782, 18.69], [0.735, 4.835, 11.774], [8.559, 5.247, 20.028], [7.196, 7.501, 18.065], [0.46, 6.192, 16.089], [1.496, 5.594, 14.233], [10.169, 1.766, 15.918], [2.051, 3.044, 13.151], [8.587, 5.646, 13.074], [6.317, 4.91, 14.573], [6.725, 1.381, 16.604], [3.955, 0.644, 14.533], [5.123, 8.867, 18.617], [5.238, 5.142, 12.876], [1.516, 10.394, 19.833]]}, "structure_after_r2SCAN": {"cell_angstrom": [10.5, 10.5, 29.0], "elements": "O Si O Si O O O Si O O Si Si O O Si Si O Si O Si O O O O O O Si O O Si Si O Si O O O O O O O O O Si O Si Si Si Si O O O O O O O O Si Si O O O O Si Si O O Si O O O O Si O O Hf O Hf O O O O O O O Hf Hf O Hf O O O O O O O O O O O Hf O Hf O O O Hf Hf O Hf O Hf O O O O Hf O O O O O Hf Hf Hf O Hf O Hf O O O O O Hf Hf O Hf Hf Hf O Hf O Hf O O O O U O Li U O O O O U O U O O O Li O Li Li O", "tags": "1001101011100111000101100011100111001000000110010111100010001011001111101211211111111112221221112222222121112221222121212221111122212112222111221111111111111111111111", "positions_angstrom": [[7.418, 2.09, 11.753], [8.084, 5.656, 6.562], [2.458, 1.23, 7.758], [0.48, 3.722, 10.66], [4.134, 6.222, 9.901], [4.621, 7.228, 5.467], [1.904, 3.342, 9.856], [8.967, 0.831, 7.146], [3.948, 7.692, 12.126], [5.824, 8.311, 10.464], [1.965, 4.619, 12.936], [7.81, 8.662, 6.764], [7.625, 8.585, 8.397], [8.732, 8.22, 12.275], [3.247, 6.559, 11.207], [6.671, 9.263, 9.508], [8.011, 5.58, 8.19], [2.859, 3.557, 5.729], [8.404, 7.239, 6.235], [8.037, 6.767, 12.108], [5.014, 1.647, 7.205], [8.746, 0.199, 12.934], [9.661, 4.23, 9.884], [6.356, 9.006, 6.132], [0.539, 3.223, 7.927], [4.599, 8.04, 7.93], [5.911, 2.534, 11.24], [8.265, 6.376, 10.571], [6.458, 6.973, 12.544], [5.016, 5.669, 5.881], [3.93, 6.607, 8.357], [7.668, 10.026, 10.547], [1.24, 7.388, 9.182], [1.836, 7.792, 16.26], [9.648, 1.973, 6.198], [4.716, 5.544, 7.459], [0.088, 2.363, 11.524], [10.43, 6.488, 8.914], [6.643, 5.344, 5.797], [5.637, 10.237, 8.72], [2.336, 6.854, 8.114], [2.965, 3.714, 7.34], [6.07, 1.26, 8.352], [8.771, 2.59, 14.014], [5.465, 8.18, 12.028], [10.417, 3.417, 6.408], [4.815, 8.59, 6.401], [8.782, 9.71, 11.674], [9.85, 0.458, 8.441], [10.214, 10.012, 10.986], [10.344, 4.136, 15.223], [5.628, 4.002, 11.623], [1.818, 7.119, 10.683], [3.967, 4.629, 5.134], [7.546, 1.38, 7.704], [0.984, 8.976, 9.006], [5.205, 0.533, 13.344], [3.644, 0.997, 6.616], [3.87, 9.921, 6.186], [9.304, 4.615, 6.177], [3.253, 5.281, 12.188], [1.226, 3.705, 5.425], [9.095, 5.672, 9.39], [7.877, 1.54, 13.18], [8.76, 9.914, 6.358], [3.258, 1.998, 5.369], [0.394, 10.358, 9.524], [5.629, 9.508, 12.911], [5.884, 2.191, 9.638], [6.559, 1.134, 14.06], [1.586, 0.776, 10.095], [2.073, 2.758, 8.293], [5.341, 2.147, 20.113], [3.641, 8.783, 21.997], [8.761, 3.426, 18.623], [8.951, 7.478, 20.153], [1.888, 7.669, 22.282], [1.844, 7.481, 20.072], [9.51, 6.514, 15.586], [1.883, 4.978, 19.922], [10.654, 7.268, 18.089], [10.628, 4.564, 18.087], [5.202, 10.099, 19.721], [4.052, 4.562, 18.725], [3.572, 0.703, 19.706], [3.589, 6.283, 19.681], [2.357, 10.099, 12.509], [10.639, -0.244, 23.385], [8.888, 3.854, 23.811], [5.387, 3.853, 23.819], [1.822, 2.391, 16.285], [8.89, 1.048, 23.76], [1.891, 9.108, 23.809], [8.921, 0.724, 15.958], [4.893, 1.404, 12.004], [2.38, 5.23, 16.913], [10.638, 8.784, 21.996], [8.887, 9.106, 23.811], [5.388, 6.296, 23.762], [3.64, 5.003, 23.387], [10.636, 1.006, 21.8], [3.641, -0.247, 23.388], [1.886, 6.298, 23.754], [8.984, 2.165, 20.191], [1.885, 1.049, 23.758], [10.597, 0.744, 19.654], [10.64, 6.026, 19.703], [8.373, 3.461, 16.56], [7.139, -0.246, 23.387], [3.641, 3.534, 21.996], [8.887, 2.418, 22.285], [10.594, 9.855, 18.011], [7.135, 3.535, 21.998], [3.64, 1.007, 21.805], [5.389, 9.104, 23.814], [2.034, 3.619, 18.489], [7.133, 6.257, 21.805], [3.492, 2.142, 18.24], [7.136, 8.785, 21.995], [1.755, 2.233, 20.071], [10.638, 6.256, 21.801], [8.887, 7.669, 22.285], [7.137, 5.003, 23.389], [1.86, 8.69, 18.212], [3.156, 10.216, 17.49], [8.874, 8.709, 18.442], [5.452, 7.068, 20.116], [3.529, 1.219, 16.264], [1.891, 3.856, 23.811], [3.64, 6.257, 21.804], [5.392, 1.047, 23.764], [7.227, 1.957, 18.309], [8.89, 6.295, 23.755], [5.44, 3.08, 18.309], [7.272, 6.184, 19.636], [10.64, 3.532, 21.996], [5.389, 7.667, 22.286], [1.89, 2.418, 22.284], [10.64, 5.004, 23.384], [3.661, 7.595, 18.2], [7.041, 0.529, 19.687], [5.272, 2.1, 16.53], [5.388, 2.416, 22.288], [7.137, 1.009, 21.804], [0.702, 0.897, 14.286], [10.347, 2.035, 18.032], [8.901, 10.104, 19.97], [8.375, 4.618, 14.87], [7.236, 9.786, 18.074], [3.524, 6.874, 16.506], [1.494, 1.123, 12.24], [6.846, 4.488, 18.642], [0.78, 4.799, 11.82], [8.938, 4.936, 19.964], [7.601, 7.166, 18.007], [0.788, 6.028, 16.128], [1.736, 5.532, 14.24], [10.354, 1.859, 15.837], [2.193, 3.011, 13.101], [8.647, 5.631, 13.064], [6.552, 4.864, 14.694], [7.029, 1.104, 16.511], [4.031, 0.566, 14.445], [5.49, 8.589, 18.558], [5.445, 5.114, 12.938], [1.889, 10.122, 19.816]]}, "run_times": ["melt and quench of 2 cells with the learned potential PET-MAD, 64 runs (166 atoms): 2,204 to 5,526 s each on 4 vCPUs (AMD EPYC, Intel Xeon).", "r²SCAN relaxation, 127 runs (166 atoms): 460 to 5,782 s each on 16 vCPUs (AMD EPYC, Intel Xeon).", "HSE06 single point, 4 runs (166 atoms): 668 to 1,312 s each on 16 vCPUs (AMD EPYC, Intel Xeon)."]}